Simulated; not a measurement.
{"formula": "ThSe", "space_group": "Pm-3m", "property": "orbital make-up of the electronic states", "method": {"name": "r²SCAN, with Löwdin's projections of the states", "program": "our DFT code", "known_error": "In our tests on 61 crystals, our DFT code and VASP agreed within 0.05 eV on a centre and 1 point on a share nine times in ten, but another choice of orbitals often changes a share by 10 to 60% of itself, and typically moves a centre by 0.1 eV, or by 0.3 for an early metal's d and 0.7 for a metal's p."}, "notes": ["Our DFT code projects the states on free atoms' orbitals, made orthogonal by Löwdin's method, and our own script averages over energy, so counts and shares are approximate.", "A shell's centre is the mean energy of the middle 80% of its filled states, over all its element's atoms, and its marks are the means around their 10% and 90% points. Its count includes its share of the bonds, so a formally empty shell has one too.", "Energies are from the Fermi level, and states are counted down to −12 eV, or −17 for Th 6d and Se 4p. A shell may have gaps between its marks, so its centre is a mean and needn't be a level. Weight in a distant band can pull a mark far out, and the centre too.", "Densities of states are of both spins, and are converged to about 5%, except beside narrow peaks and in dips. Those at the Fermi level are averaged over about 0.1 eV, so beside a steep edge they take in its tail.", "The rest of the states lies in shells that aren't named, such as most elements' outer s, or in no orbital, as between the atoms. Most metals' empty p shells aren't projected on, so their neighbours' counts and shares take in part of that weight.", "The d shell of Th is wide enough to take in part of the neighbours' states, so its weight in the filled states and at the Fermi level can be too high.", "The f shell of Th is empty in the free atom, so its count is mixed in from other states, and its weight in the filled states and at the Fermi level depends much on the projection.", "These states are calculated without spin–orbit coupling, which would split Se 4p, Th 5f and Th 6d.", "The remaining notes are on the crystal's structure and ground state.", "A real form can lie above another if it is made at high pressure or temperature. DFT can also misrank two forms, as r²SCAN puts rutile above anatase, and hcp Co above bcc."], "structure": {"cell": {"a": 3.664}, "sites": [["Th", "1a", 0, 0, 0], ["Se", "1b", 0.5, 0.5, 0.5]], "relaxed_in": "r²SCAN", "starting_structure": "a calculated one from the Materials Project"}, "values": {"filled_shells": {"Th 6d": {"electrons_per_atom": 2.9, "centre_eV": -2.89, "lower_mark_eV": null, "upper_mark_eV": -0.5}, "Th 5f": {"electrons_per_atom": 0.5, "centre_eV": -2.56, "lower_mark_eV": -5.4, "upper_mark_eV": -0.2}, "Se 4p": {"electrons_per_atom": 4.3, "centre_eV": -4.76, "lower_mark_eV": -6.2, "upper_mark_eV": -3.6}}, "states_at_the_fermi_level_per_eV_per_atom": 0.41, "mean_states_per_eV_per_atom_in_ranges_from_the_fermi_level": {"−1.5 to 0 eV": 0.56, "−0.3 to 0 eV": 0.42, "0 to 0.3 eV": 0.46, "0 to 1.5 eV": 1.9}, "shares_at_the_fermi_level_percent": {"Th 6d": 55, "Th 5f": 33, "Se 4p": 2, "the rest": 11}, "states_at_the_fermi_level_per_eV_per_atom_of_its_element": {"Th 6d": 0.45, "Th 5f": 0.27, "Se 4p": 0.015}}, "ground_state": {"method": "r²SCAN", "program": "our DFT code", "energy_above_hull_meV_per_atom": 172, "magnetic_order": "none"}, "notes_on_the_results": {"notes": ["Part of Th 6d lies far down, among the s bands, which pull its lower mark down to −9.0 eV, so that isn't given as a value.", "Within 1.5 eV of the Fermi level the density of states, per eV and atom and averaged over about 0.1 eV, is highest (4.16) at the upper end of that range. Within 1.5 eV of the Fermi level it is lowest (0.39) at the lower end of that range.", "The remaining notes are on the crystal's structure and ground state.", "The crystal lies 172 meV per atom above another structure of this formula, one from our own calculations in space group P4/nmm."]}, "run_times": {"this_property": ["Our DFT code, r²SCAN single point with density of states (2 atoms, 10×10×10 k-mesh, 18×18×18 k-mesh for the density of states): 8 s on 4 vCPUs (Intel Xeon)."]}}